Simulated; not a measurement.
{"formula": "VMnGa", "space_group": "I4mm", "property": "magnetic ground state among collinear orders", "method": {"name": "r²SCAN", "program": "dft", "known_error": "On metals of V to Ni other than oxides and halides in our tests, it told rightly whether a magnet has a net moment or is an antiferromagnet in 82 of 96, made strong magnets' net moments 14% too large on average, and gave moments to 13 of 22 that have no magnetic order. Its competing phases and elements may have used any of our builds. Put on one zero, their energies agreed within 0.13 meV per atom in nine of ten, but about one magnetic run in fifty ended in another state."}, "notes": ["The moments are spins alone, and a site's is that within a sphere whose radius is about 0.4 of its atom's shortest bond.", "The polarisation is averaged over about 0.1 eV.", "Moments that are too large can reverse the polarisation's sign, as they do in iron.", "In our tests r²SCAN made most magnetic metals' net moments too large, a few by over half. A weak moment can be several times too large, and even a large one may not be real.", "r²SCAN's large moments on V or Mn made several metals' volumes over 5% too large in our tests."], "caution": "Some of these results are doubtful; see the notes after them.", "values": {"magnetic_order": "ferrimagnetic", "kind_of_order_is_decided_in_this_method": true, "net_moment_μB_per_formula_unit": 0.97, "magnetisation_T": 0.27, "site_moments_μB": {"V": -1.97, "Mn": 3.32, "Ga": -0.03}, "spin_polarisation_at_fermi_level_percent": 40, "list_of_orders": [{"order": "the ground state's order (spins opposed in all of the Mn–V pairs at 2.63 Å, all at 2.79 Å and none of the V–V pairs at 3.21 Å)", "energy_meV_per_magnetic_atom": 0}, {"order": "spins opposed in all of the Mn–V pairs at 2.63 Å, none at 2.79 Å and none of the V–V pairs at 3.21 Å", "energy_meV_per_magnetic_atom": 64}, {"order": "spins opposed in half of the Mn–V pairs at 2.63 Å, all at 2.79 Å and all of the V–V pairs at 3.21 Å", "energy_meV_per_magnetic_atom": 260}]}, "structure": {"cell": {"a": 3.21, "c": 8.241}, "sites": [["V", "2a", 0, 0, 0], ["Mn", "2a", 0, 0, 0.3387], ["Ga", "2a", 0, 0, 0.6694]], "relaxed_in": "r²SCAN", "starting_structure": "a calculated one from the Alexandria database"}, "ground_state": {"method": "r²SCAN", "program": "dft", "energy_above_hull_meV_per_atom": 0}, "notes_on_the_results": {"notes": ["By their coarse meshes of k-points, the list's energies can be several meV off.", "Spins are opposed in all of the Mn–V pairs at 2.63 Å and in all at 2.79 Å.", "This is the lowest state found from ten collinear starts. The list's distances and energies, per V or Mn atom, are from rougher runs with fewer k-points, on the structure relaxed from parallel spins. Some spins of a parallel start turned over by themselves, so there is no relaxed parallel state to compare with. The list leaves out further states, from +281 up.", "The minority spin has a gap of 0.74 eV, with the Fermi level within 0.05 eV of its upper edge."]}}